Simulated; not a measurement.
{"formula": "Ag6MnGeS8", "space_group": "F-43m", "property": "magnetic moments under pressure", "method": {"name": "r²SCAN, from cells of slightly less and more volume with the shape and atoms relaxed, at 0 K", "program": "dft", "known_error": "In our tests of r²SCAN on three strongly magnetic metals, the net moment's fall with pressure was within 12% of the measured one in two of them, but three times too small in YFe₂, and in 29 crystals whose d ln m/d ln V was 1 or more, another meta-GGA found no magnetic order in half, and typically differed by a factor of two in the rest."}, "notes": ["The remaining notes are on the crystal's structure and ground state.", "Without a U, r²SCAN can turn an insulating sulfide or selenide with moments into a metal, as r²SCAN did GaV₄S₈ in our tests, though most such metals had no gap in HSE06 either.", "r²SCAN can give a metal moments that are too large, or that the real one lacks, and can choose the wrong order."], "values": {"log_moment_slope_with_log_volume": 2.4, "hydrostatic_bulk_modulus_GPa": 61.7}, "structure": {"cell": {"a": 11.213}, "sites": [["Ag", "24f", 0.2439, 0, 0], ["Mn", "4c", 0.25, 0.25, 0.25], ["Ge", "4d", 0.75, 0.75, 0.75], ["S", "16e", 0.1386, 0.1386, 0.1386], ["S", "16e", 0.6352, 0.6352, 0.6352]], "relaxed_in": "r²SCAN", "starting_structure": "a calculated one, made by putting other elements into a structure from the Materials Project or the Crystallography Open Database and relaxing it with the learned potential PET-OMat"}, "ground_state": {"method": "r²SCAN", "program": "dft", "energy_above_hull_meV_per_atom": 82, "magnetic_order": "ferromagnetic"}, "notes_on_the_results": {"notes": ["With 2% less and more volume (steps of 0.02 in ln V), and the shape and atoms relaxed, in the same magnetic order, the pressure changes by +1.29 and −1.17 GPa, which is a bulk modulus of 61.7 GPa.", "The integral of the spin density's size, which is 0.28 μB per atom, changes by −4.86% when squeezed and by +4.73% when stretched, so d ln m/d ln V is 2.40. The net moment changes by −0.003 and +0.004 μB per formula unit."]}, "run_times": {"this_property": ["r²SCAN relaxation in a fixed cell, 5 runs (16 atoms, 7×7×7 k-mesh, spin-polarised): from 68 s (2 steps) to 91 s (4 steps) on 16 vCPUs (AMD EPYC), summing to 6.6 min."]}}